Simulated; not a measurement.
{"series": "Exchange of I in SnI4 with a co-reactant, in the gas", "what_changes": "the co-reactant", "about": "These values are gathered from the members' own records, and the series may have further members that aren't given here. A pair of members is compared in the methods that have both. The methods disagree on it if two put it in opposite orders, each by more than any stated margin, and it's otherwise too close to tell if one is within that margin. Signs are counted likewise. A percentage is null where the mean size is within the margin. Agreement between methods doesn't show that they're right.", "quantities": [{"quantity": "the reaction's enthalpy at 298 K, in kJ/mol", "methods_and_checks": ["Single points, in Gaussian bases, on PBE0-D3(BJ) structures, with shared vibrational and spin–orbit terms. CCSD(T) is in a triple-zeta basis, with MP2's correction to quadruple zeta. A member may never have been made. The check that follows covers only the members that are marked as within it. On 30 measured exchange enthalpies (nearly all the mean, per ligand, of replacing all of a centre's halides, methyls or hydrides with HF or water), ωB97M-V is off by a mean of 5 kJ/mol (11%), and passes the marks that were set beforehand."], "members": [{"member": "HF, which leaves F on the centre and gives H–I", "ωB97M-V": 50.2, "PBE0-D3(BJ)": 63.2, "r²SCAN-D4": 44.9, "ωB97M(2)": 55.0, "CCSD(T)": 59.1}, {"member": "NH3, which leaves NH2 on the centre and gives H–I", "ωB97M-V": 98.8, "PBE0-D3(BJ)": 106.6, "r²SCAN-D4": 99.5, "ωB97M(2)": 101.6, "CCSD(T)": 98.3}, {"member": "H2O, which leaves OH on the centre and gives H–I", "ωB97M-V": 82.0, "PBE0-D3(BJ)": 92.3, "r²SCAN-D4": 78.5, "ωB97M(2)": 84.3, "CCSD(T)": 84.5}, {"member": "H2S, which leaves SH on the centre and gives H–I", "ωB97M-V": 45.3, "PBE0-D3(BJ)": 46.7, "r²SCAN-D4": 44.9, "ωB97M(2)": 48.5, "CCSD(T)": 46.2}], "agreement": {"margin": 4.0, "all methods": {"on_each_member's_sign": {"agree": 4, "disagree": 0}, "on_each_pair's_order": {"agree": 5, "disagree": 0, "too_close_to_tell": 1}}, "PBE0-D3(BJ) against ωB97M-V": {"on_each_member's_sign": {"agree": 4, "disagree": 0}, "on_each_pair's_order": {"agree": 6, "disagree": 0}, "mean_difference": 8.12, "mean_absolute_difference_as_percent_of_the_mean_size": 11.8, "mean_absolute_difference_in_changes_between_members_as_percent_of_their_mean_size": 19.4}, "r²SCAN-D4 against ωB97M-V": {"on_each_member's_sign": {"agree": 4, "disagree": 0}, "on_each_pair's_order": {"agree": 5, "disagree": 0, "too_close_to_tell": 1}, "mean_difference": -2.12, "mean_absolute_difference_as_percent_of_the_mean_size": 3.6, "mean_absolute_difference_in_changes_between_members_as_percent_of_their_mean_size": 11.0}, "ωB97M(2) against ωB97M-V": {"on_each_member's_sign": {"agree": 4, "disagree": 0}, "on_each_pair's_order": {"agree": 6, "disagree": 0}, "mean_difference": 3.27, "mean_absolute_difference_as_percent_of_the_mean_size": 4.7, "mean_absolute_difference_in_changes_between_members_as_percent_of_their_mean_size": 4.1}, "CCSD(T) against ωB97M-V": {"on_each_member's_sign": {"agree": 4, "disagree": 0}, "on_each_pair's_order": {"agree": 6, "disagree": 0}, "mean_difference": 2.95, "mean_absolute_difference_as_percent_of_the_mean_size": 4.6, "mean_absolute_difference_in_changes_between_members_as_percent_of_their_mean_size": 15.5}}}, {"quantity": "the saddle point's enthalpy over the separate reactants at 298 K, in kJ/mol", "methods_and_checks": ["Single points, in Gaussian bases, on PBE0-D3(BJ) structures, with shared vibrational and spin–orbit terms. CCSD(T) is in a triple-zeta basis, with MP2's correction to quadruple zeta. A member may never have been made. The check that follows covers only the members that are marked as within it. A check on 9 measured activation energies (of β-hydride elimination from alkyls of B, Al and Ga, and of the decay of SiH4, Si2H6 and GeH4) missed its marks, as only 5 gave a saddle in PBE0. With ωB97M-V added for such saddles, 9 of the same cases give one, and ωB97M-V is off by a mean of 10 kJ/mol (6.3%), and most on Si2H6, whose saddle lies under its products. Its changes between like molecules are 83% off, and too few are clear for a verdict. Any complex of the two reactants isn't calculated here. Where a Lewis acid meets a base such as NH3 or H2O, the barrier from their complex can be higher by 100 kJ/mol or more."], "members": [{"member": "HF, which leaves F on the centre and gives H–I", "ωB97M-V": 87.5, "PBE0-D3(BJ)": 85.4, "r²SCAN-D4": 68.6, "ωB97M(2)": 94.0, "CCSD(T)": 99.0}, {"member": "NH3, which leaves NH2 on the centre and gives H–I", "note": "PBE0-D3(BJ) gave no saddle here that could be followed down to both sides, so for this barrier the structures and vibrations of the saddle and the reactants are ωB97M-V's. In enthalpy the saddle lies below the separate products, so parting those takes more than this barrier.", "ωB97M-V": 85.1, "PBE0-D3(BJ)": 75.6, "r²SCAN-D4": 70.2, "ωB97M(2)": 85.8, "CCSD(T)": 82.1}, {"member": "H2O, which leaves OH on the centre and gives H–I", "ωB97M-V": 88.0, "PBE0-D3(BJ)": 84.5, "r²SCAN-D4": 73.5, "ωB97M(2)": 90.7, "CCSD(T)": 92.1}, {"member": "H2S, which leaves SH on the centre and gives H–I", "ωB97M-V": 103.6, "PBE0-D3(BJ)": 77.1, "r²SCAN-D4": 75.7, "ωB97M(2)": 106.4, "CCSD(T)": 103.2}], "agreement": {"margin": 4.0, "all methods": {"on_each_member's_sign": {"agree": 4, "disagree": 0}, "on_each_pair's_order": {"agree": 0, "disagree": 3, "too_close_to_tell": 3}}, "PBE0-D3(BJ) against ωB97M-V": {"on_each_member's_sign": {"agree": 4, "disagree": 0}, "on_each_pair's_order": {"agree": 0, "disagree": 2, "too_close_to_tell": 4}, "mean_difference": -10.4, "mean_absolute_difference_as_percent_of_the_mean_size": 11.4, "mean_absolute_difference_in_changes_between_members_as_percent_of_their_mean_size": 141.4}, "r²SCAN-D4 against ωB97M-V": {"on_each_member's_sign": {"agree": 4, "disagree": 0}, "on_each_pair's_order": {"agree": 2, "disagree": 0, "too_close_to_tell": 4}, "mean_difference": -19.0, "mean_absolute_difference_as_percent_of_the_mean_size": 20.9, "mean_absolute_difference_in_changes_between_members_as_percent_of_their_mean_size": 78.9}, "ωB97M(2) against ωB97M-V": {"on_each_member's_sign": {"agree": 4, "disagree": 0}, "on_each_pair's_order": {"agree": 3, "disagree": 0, "too_close_to_tell": 3}, "mean_difference": 3.18, "mean_absolute_difference_as_percent_of_the_mean_size": 3.5, "mean_absolute_difference_in_changes_between_members_as_percent_of_their_mean_size": 31.2}, "CCSD(T) against ωB97M-V": {"on_each_member's_sign": {"agree": 4, "disagree": 0}, "on_each_pair's_order": {"agree": 3, "disagree": 0, "too_close_to_tell": 3}, "mean_difference": 3.05, "mean_absolute_difference_as_percent_of_the_mean_size": 5.2, "mean_absolute_difference_in_changes_between_members_as_percent_of_their_mean_size": 85.7}}}]}